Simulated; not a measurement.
{"formula": "YScZnGa", "space_group": "F-43m", "property": "surface energy and work function", "of": {"face": "(1 1 1)", "terminations": ["Y, with Ga at 1.00 Å beneath it as cut", "Zn, with Sc at 1.00 Å beneath it as cut"]}, "method": {"name": "r²SCAN on a slab", "program": "dft", "known_error": "In our r²SCAN tests, work functions were 0.2 eV too low on average and up to 0.7 (37 faces of 16 crystals), and five elements' mean surface energies within 21% of measurement; compounds' are untested."}, "notes": ["The surface stress is rough: in our test on one face of a metal, it went from 0.8 to 1.9 N/m with the mesh and the thickness.", "The slab's two sides differ, so its energy and stress are their means, and any pair of numbers is in the order of the terminations.", "The slab is bare and stoichiometric. A learned potential (PET-OMat) chose its cut and starting positions, from which r²SCAN relaxed it, with its middle held. A reconstruction may have been missed, and no other thickness was tried."], "structure": {"cell": {"a": 6.903}, "sites": [["Y", "4a", 0, 0, 0], ["Sc", "4b", 0.5, 0.5, 0.5], ["Zn", "4c", 0.25, 0.25, 0.25], ["Ga", "4d", 0.75, 0.75, 0.75]], "relaxed_in": "r²SCAN", "starting_structure": "a calculated one from the Alexandria database", "slab": {"atoms": 16, "thickness_A": 15.9, "surface_cell": {"a": 4.88, "b": 4.88, "gamma": 120.0}}}, "values": {"mean_surface_energy_J_per_m2": 1.36, "work_function_eV": [2.48, 3.98], "mean_tensile_surface_stress_averaged_over_directions_N_per_m": 1.5, "outer_atoms_move_out_from_slab_middle_A": [{"Y": -0.07}, {"Zn": -0.22}]}, "ground_state": {"method": "r²SCAN", "program": "dft", "energy_above_hull_meV_per_atom": 55, "magnetic_order": "none"}, "notes_on_the_results": {"notes": ["The cut breaks 14.5 Y–Sc (3.45 Å), 14.5 Y–Zn (2.99 Å), 4.8 Sc–Ga (2.99 Å), 4.8 Sc–Zn (2.99 Å) and 4.8 Y–Ga (2.99 Å) bonds per nm², for the two new faces together.", "Another cut of this face gives 1.34 J/m², as the mean of its two sides."]}, "run_times": {"this_property": ["The learned potential PET-OMat, first guess at the structure, which DFT may not use (4 atoms): 7 s on 4 vCPUs (AMD EPYC).", "The learned potential PET-OMat, screening and relaxations of candidate slabs, 3 runs (at most 112 atoms): from 18 s (1 face) to 80 s (8 faces) on 16 vCPUs, summing to 2.0 min.", "r²SCAN relaxation in a fixed cell, 4 runs (cell with vacuum): from 10 s (16 atoms, 64 k-points, 5 steps) to 2.0 min (32 atoms, 40 k-points, 5 steps) on 16 vCPUs, summing to 4.2 min.", "r²SCAN single point, 5 runs: from 9 s (16 atoms, 144 k-points, cell with vacuum) to 92 s (32 atoms, 84 k-points, cell with vacuum) on 16 vCPUs (AMD EPYC), summing to 3.2 min.", "r²SCAN single point, 3 runs (4 atoms): from 51 s (2,448 k-points) to 3.2 min (2,592 k-points) on 4 vCPUs (Intel Xeon), summing to 4.9 min.", "Together these used 2.8 vCPU-hours.", "These runs were for 4 cuts of its faces together."]}}